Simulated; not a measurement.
{"formula": "Ag4InBi", "space_group": "F-43m", "property": "electric field gradients and quadrupole couplings", "method": {"name": "r²SCAN", "program": "dft", "known_error": "In our tests on 74 crystals, 83 quadrupole couplings of various elements lay typically 10% from the measured ones, and within 25% four times in five, though small ones can be far off."}, "notes": ["The gradients are for atoms at rest. Vzz is the tensor's principal value of largest size.", "Spin–orbit coupling is left out, which can move the gradients at and beside In and Bi. In our tests it moved some heavy elements' by next to nothing, and Bi's in Bi₂Se₃ by over half."], "values": {"sites": {"Ag": {"Vzz_1e21_V_per_m2": -10.0, "asymmetry": 0.0, "Vzz_axis": "along ⟨111⟩"}, "In": {"Vzz_1e21_V_per_m2": 0.0}, "Bi": {"Vzz_1e21_V_per_m2": 0.0}}}, "structure": {"cell": {"a": 7.941}, "sites": [["Ag", "16e", 0.6252, 0.6252, 0.6252], ["In", "4a", 0, 0, 0], ["Bi", "4c", 0.25, 0.25, 0.25]], "relaxed_in": "r²SCAN", "starting_structure": "a calculated one from the Alexandria database"}, "ground_state": {"method": "r²SCAN", "program": "dft", "energy_above_hull_meV_per_atom": 95, "magnetic_order": "none"}, "notes_on_the_results": {"notes": ["Among the atoms of Ag, Vzz lies along 4 different directions.", "By Löwdin's projections, Ag's d orbitals hold 9.86 electrons, and dxy + dx²−y² − (dxz + dyz)/2 − dz² is 0.00, with z along the axis of Vzz. These counts move charge from anions to cations, so they compare only between sites with like neighbours, and to about 0.03 electron. A positive imbalance makes Vzz more positive, but uneven p orbitals, which aren't counted, often outweigh it."]}, "run_times": {"this_property": ["r²SCAN single point with electric field gradients, 2 runs (6 atoms): 19 s (12×12×12 k-mesh) and 31 s (15×15×15 k-mesh) on 4 vCPUs (Intel Xeon).", "r²SCAN single point (6 atoms, 9×9×9 k-mesh): 10 s on 4 vCPUs (AMD EPYC).", "Together these used 4.0 vCPU-minutes."]}}